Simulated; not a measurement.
{"formula": "Li4FeSi2O7", "space_group": "Cc", "property": "band gap", "method": {"name": "HSE06, without phonons or spin–orbit coupling", "program": "dft", "known_error": "In our tests on 44 magnetic insulators of 3d metals, HSE06 missed the measured gap, mostly an edge of absorption, by 0.7 eV on average, and was usually too wide."}, "notes": ["The least direct gap is taken within one spin.", "HSE06's band edges were sought on its k-mesh, at points where the ground state's bands lie at or near their edges, and where its own levels pointed to a narrower gap. So a place that symmetry doesn't fix is usually taken from those bands, and is only rough.", "Excitations within a partly filled d shell can absorb light far below this gap.", "Coordinates of k are in the reciprocal axes of the conventional cell.", "The remaining notes are on the crystal's structure and ground state.", "r²SCAN+U can choose the wrong magnetic order, or give one to a crystal that really has none."], "caution": "The crystal's structure or ground state is in some doubt; see the notes after the results.", "structure": {"cell": {"a": 13.196, "b": 5.407, "c": 7.989, "beta": 94.69}, "sites": [["Li", "4a", 0, 0.1476, 0], ["Li", "4a", 0.0697, 0.3224, 0.3537], ["Li", "4a", 0.1993, 0.3397, 0.0701], ["Li", "4a", 0.2735, 0.187, 0.4229], ["Fe", "4a", 0.4265, 0.1624, 0.1488], ["Si", "4a", 0.1407, 0.172, 0.7089], ["Si", "4a", 0.351, 0.3324, 0.7753], ["O", "4a", 0.0534, 0.3163, 0.8069], ["O", "4a", 0.1128, 0.1141, 0.1757], ["O", "4a", 0.1668, 0.3173, 0.5422], ["O", "4a", 0.2492, 0.1859, 0.8425], ["O", "4a", 0.3207, 0.3806, 0.2376], ["O", "4a", 0.3867, 0.1916, 0.6093], ["O", "4a", 0.4412, 0.3149, 0.9252]], "relaxed_in": "r²SCAN+U (U = 2.5 eV on Fe)", "starting_structure": "a calculated one from the Materials Project"}, "values": {"band_gap_eV": 3.88, "gap_type": "between opposite spins", "valence_top_at": "near k = (0, 0.17, 0)", "conduction_bottom_at": "Γ", "least_direct_gap_eV": 3.92, "least_direct_gap_at": "Γ", "sizes_of_the_largest_moments_within_atomic_spheres_μB": {"Fe": 3.33}}, "ground_state": {"method": "r²SCAN+U", "program": "dft", "energy_above_hull_meV_per_atom": 13, "band_gap_eV": 3.15, "magnetic_order": "ferromagnetic", "kind_of_order_is_decided_in_this_method": false}, "notes_on_the_results": {"notes": ["The valence top is in the minority spin, and the conduction bottom in the other.", "At their nearest, the two edges' k-points lie 0.19 Å⁻¹ apart.", "The remaining notes are on the crystal's structure and ground state.", "The magnetic order is undecided, since the lowest states are too close to rank with confidence."]}, "run_times": {"this_property": ["HSE06 single point with band energies (28 atoms, 30 k-points, bands at 5 k-points, spin-polarised): 2.8 min on 16 vCPUs (Intel Xeon)."]}}